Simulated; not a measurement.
{"material": "amorphous SiO₂/largely crystalline HfO₂ with an oxide layer of 75% Zr and 25% Lu", "family": "dipole layers between amorphous silica and largely crystalline hafnia", "design": {"dopant": "Zr", "codopant": "Lu", "share": 25}, "added_cations_1e14_per_cm2": {"Lu": 1.81, "Zr": 5.44}, "method": "Learned potentials made this structure. NEP89 quenched the two films, and PET-MAD relaxed them, and then, with every mass set to 25 u, melted the middle of the stack at 5000 K, held it at 3200 K for 4.5 ps, cooled it to 1400 K in 9 ps and then to 100 K, and relaxed it. r²SCAN at 500 eV (PAW, Γ point, dipole correction) then relaxed it for up to 12 steps, towards 0.12 eV/Å. Atoms tagged 0 stayed where the potentials put them, and those tagged 2 moved as one body. The undoped stacks' and crystalline oxides' values were calculated beforehand in the DFT code, with the same PAW files. A threshold shift is the vacuum step of a blank, which is the same stack with a layer of HfO₂, less this stack's.", "check_against_measurements": "This method missed its check: for six elements, differences between mean shifts were 0.32 V off, where 0.25 was allowed and predicting no change gives 0.44. That supports a large change's direction, and not its size. The other quantities are unchecked. No measured shift was compared for Lu. No measured shift was compared for Zr.", "limits": "There is no silicon channel, gate metal or fixed charge, and the layer was put at the interface by hand. The potentials have no explicit long-range electrostatics. PET-MAD's energies favour large dipoles more than r²SCAN's do, so it probably exaggerates differences between layers. The slab's free faces can set its gap. The melt's height is fixed by an assumed volume for each oxide, which the added thickness mostly repeats.", "note": "This is one small glass. Its step scatters from glass to glass by 0.6 to 1.2 V, depending on the layer, so only the mean of many is a prediction. A state's shares are as the DFT code divides it among the atoms, and another division would give other shares.", "zero_of_the_shifts": "The blank only adds HfO₂ to HfO₂, which should shift nothing, yet its vacuum step lies 0.26 ± 0.05 V from that of the stack with no layer, for an unknown cause. So the zero of these shifts is unsure by about that much, and those from the blank were mostly more negative than the measured ones. This layer's mean shift is negative from the blank and positive from the stack with no layer, so the calculation doesn't show which way it moves a threshold.", "threshold_shift_of_all_cells_V": {"mean": -0.093, "standard_error": 0.061, "cells": 127, "mean_from_the_stack_with_no_layer": 0.165}, "r2SCAN": {"vacuum_step_hafnia_less_silica_eV": -1.009, "slab_gap_eV": 3.984, "highest_filled_state_shares": {"O": 0.95, "Si": 0.0, "Hf": 0.05, "Zr": 0.0, "Lu": 0.0}, "lowest_empty_state_shares": {"O": 0.39, "Si": 0.0, "Hf": 0.58, "Zr": 0.03, "Lu": 0.0}, "threshold_shift_V": 0.235, "largest_force_left_eV_per_angstrom": 0.165, "dopants": {"Lu": {"effective_coordination_number": 5.29, "oxygen_bond_angstrom": 2.197, "share_of_its_oxygens_on_Si": 0.3, "share_of_its_oxygens_on_Hf": 0.6}, "Zr": {"effective_coordination_number": 4.54, "oxygen_bond_angstrom": 2.04, "share_of_its_oxygens_on_Si": 0.44, "share_of_its_oxygens_on_Hf": 0.52}}, "Si_O_Si_bridges": 41, "oxygens_on_one_Si": 14, "O_O_bonds": 0}, "structure_from_the_learned_potentials": {"cell_angstrom": [10.5, 10.5, 29.0], "elements": "O O O O O O Si O O O O Si O Si O O O O O O Si Si O O O Si O O Si Si O O Si O O O Si Si O O O Si O Si O Si O O O O O Si Si Si O O Si Si O Si O Si O Si O O O Si O O O Si O O O Hf O O O Hf Hf Hf O O O Hf Hf O O O O O O O O O O O Hf O O Hf O Hf O Hf O O Hf Hf O O Hf O O Hf Hf Hf O O O O O Hf Hf Hf O O O O O O Hf O O O Hf Hf O O Hf Hf O O Zr O Lu O O O O Lu O O O O Zr O O O O Zr O Zr Zr O Zr", "tags": "10001101011011010100010001101011110100110100101110011000110110110010001012112222121121221212222111111221211221212112211222212111121221121112221211111111111111111111111", "positions_angstrom": [[0.102, 2.673, 11.992], [0.661, 9.747, 8.102], [6.392, 0.08, 5.837], [7.056, 6.276, 7.727], [7.955, 0.143, 16.7], [6.838, 4.344, 9.822], [3.548, 4.322, 8.349], [2.301, 3.997, 11.564], [1.014, 5.761, 5.479], [2.922, 7.545, 11.432], [10.061, 1.349, 15.205], [2.032, 4.522, 5.778], [5.293, 8.769, 10.564], [6.295, 9.789, 9.787], [0.21, 8.219, 5.984], [8.523, 1.934, 9.331], [8.786, 9.761, 6.827], [3.655, 5.398, 9.55], [6.623, 9.384, 8.252], [3.448, 2.837, 8.996], [7.683, 5.137, 8.658], [3.144, 0.253, 13.644], [4.848, 4.446, 7.38], [6.923, 8.059, 5.902], [3.56, 4.6, 5.126], [10.294, 5.988, 9.429], [4.925, 7.092, 12.675], [0.083, 6.417, 7.891], [1.519, 10.372, 9.332], [8.781, 2.547, 7.852], [7.725, 10.164, 10.596], [0.543, 8.157, 12.74], [1.311, 8.018, 11.358], [4.015, 1.438, 14.336], [0.452, 0.403, 5.724], [2.822, 5.694, 13.746], [10.4, 6.648, 6.28], [6.131, 1.59, 6.405], [0.224, 4.537, 10.06], [8.2, 5.184, 15.131], [1.228, 3.154, 5.329], [0.703, 4.11, 11.564], [7.602, 1.926, 6.964], [0.953, 1.858, 6.29], [0.565, 7.028, 10.363], [5.069, 4.354, 5.773], [8.696, 6.019, 9.599], [4.012, 9.735, 12.642], [7.311, 2.351, 11.564], [2.431, 1.623, 6.9], [10.278, 2.245, 7.344], [0.729, 1.179, 11.724], [7.434, 1.278, 10.333], [3.51, 1.493, 8.092], [5.62, 2.829, 5.453], [5.017, 1.381, 7.558], [7.483, 4.151, 14.143], [6.643, 3.882, 11.39], [8.871, 6.285, 5.794], [4.343, 8.388, 11.851], [1.527, 9.385, 10.579], [7.275, 6.494, 6.135], [7.283, 4.733, 12.621], [1.274, 5.263, 14.18], [2.263, 4.556, 7.39], [8.531, 4.134, 7.72], [5.904, 0.905, 9.842], [10.399, 9.663, 6.657], [6.222, 5.468, 5.38], [3.064, 0.186, 8.901], [0.387, 5.176, 12.761], [7.186, 9.444, 6.716], [7.555, 1.399, 20.182], [4.104, 10.251, 23.861], [1.781, 0.05, 17.36], [2.311, 7.549, 19.695], [9.341, 2.604, 21.86], [7.6, 7.811, 23.816], [7.606, 10.253, 23.864], [5.852, 3.852, 23.444], [7.146, 0.078, 18.518], [7.603, 1.193, 22.339], [4.977, 0.188, 16.566], [1.127, 3.975, 15.09], [4.102, 2.558, 23.811], [2.308, 3.769, 19.82], [4.107, 6.438, 22.338], [9.354, 0.074, 22.05], [9.088, 7.428, 18.396], [4.101, 5.001, 23.869], [0.408, 6.692, 20.237], [2.347, 2.598, 21.859], [0.607, 4.998, 23.874], [9.348, 7.852, 21.858], [5.856, 0.075, 22.047], [9.133, 5.017, 17.511], [7.67, 6.498, 20.303], [7.95, 3.863, 19.682], [9.307, 5.481, 19.392], [9.277, 10.47, 18.814], [9.821, 2.245, 17.674], [5.856, 9.103, 23.436], [5.849, 2.601, 21.856], [6.708, 9.489, 15.59], [7.602, 5.003, 23.873], [9.5, 8.649, 19.86], [4.207, 6.948, 20.214], [0.597, 2.556, 23.814], [9.35, 3.853, 23.448], [6.114, 2.994, 19.743], [5.855, 5.322, 22.054], [2.307, 2.335, 18.628], [7.603, 6.441, 22.344], [4.405, 4.067, 19.508], [7.447, 9.183, 20.049], [2.357, 9.1, 23.437], [0.607, 6.435, 22.341], [9.478, 2.261, 19.636], [4.058, 3.716, 16.697], [2.363, 7.847, 21.852], [7.596, 2.56, 23.817], [4.11, 7.809, 23.809], [9.355, 5.326, 22.061], [2.34, 0.42, 19.37], [4.103, 1.189, 22.336], [4.325, 6.792, 14.755], [0.211, 3.976, 19.805], [1.0, 9.174, 19.759], [3.337, 9.041, 18.699], [0.612, 7.806, 23.808], [2.556, 9.811, 14.825], [2.355, 5.32, 22.051], [9.354, 9.104, 23.441], [4.044, 1.078, 20.252], [3.366, 7.171, 16.557], [0.605, 10.247, 23.867], [6.121, 7.638, 19.64], [3.44, 9.342, 16.577], [6.344, 8.74, 17.81], [2.352, 0.072, 22.048], [0.602, 1.188, 22.341], [2.353, 3.852, 23.444], [6.162, 1.979, 18.042], [5.856, 7.85, 21.852], [10.266, 0.298, 16.904], [10.342, 9.179, 15.715], [9.796, 3.595, 15.963], [7.322, 0.037, 14.028], [7.942, 7.934, 15.225], [6.307, 3.243, 14.803], [2.042, 0.904, 12.621], [7.585, 6.403, 16.77], [5.076, 3.983, 11.682], [9.992, 0.286, 12.274], [6.03, 6.066, 18.317], [8.724, 3.112, 14.015], [5.012, 2.209, 15.922], [4.945, 8.625, 15.104], [0.922, 1.181, 10.091], [2.414, 5.616, 18.771], [0.632, 1.264, 20.292], [3.682, 5.335, 11.548], [5.566, 5.82, 15.804], [9.92, 7.896, 14.423], [8.867, 1.178, 13.639], [0.541, 6.457, 15.024], [4.229, 5.411, 17.681]]}, "structure_after_r2SCAN": {"cell_angstrom": [10.5, 10.5, 29.0], "elements": "O O O O O O Si O O O O Si O Si O O O O O O Si Si O O O Si O O Si Si O O Si O O O Si Si O O O Si O Si O Si O O O O O Si Si Si O O Si Si O Si O Si O Si O O O Si O O O Si O O O Hf O O O Hf Hf Hf O O O Hf Hf O O O O O O O O O O O Hf O O Hf O Hf O Hf O O Hf Hf O O Hf O O Hf Hf Hf O O O O O Hf Hf Hf O O O O O O Hf O O O Hf Hf O O Hf Hf O O Zr O Lu O O O O Lu O O O O Zr O O O O Zr O Zr Zr O Zr", "tags": "10001101011011010100010001101011110100110100101110011000110110110010001012112222121121221212222111111221211221212112211222212111121221121112221211111111111111111111111", "positions_angstrom": [[0.145, 2.766, 11.9], [0.661, 9.747, 8.102], [6.392, 0.08, 5.837], [7.056, 6.276, 7.727], [8.247, 0.215, 16.434], [6.813, 4.289, 9.742], [3.548, 4.322, 8.349], [2.439, 3.99, 11.501], [1.014, 5.761, 5.479], [2.929, 7.599, 11.337], [10.251, 1.377, 14.913], [2.032, 4.522, 5.778], [5.272, 8.786, 10.406], [6.309, 9.831, 9.759], [0.21, 8.219, 5.984], [8.564, 1.923, 9.328], [8.786, 9.761, 6.827], [3.703, 5.42, 9.519], [6.623, 9.384, 8.252], [3.448, 2.837, 8.996], [7.683, 5.137, 8.658], [3.285, 0.453, 13.413], [4.848, 4.446, 7.38], [6.923, 8.059, 5.902], [3.56, 4.6, 5.126], [10.296, 6.031, 9.43], [5.009, 7.193, 12.498], [0.083, 6.417, 7.891], [1.513, 10.403, 9.309], [8.781, 2.547, 7.852], [7.735, 10.155, 10.585], [0.624, 8.169, 12.745], [1.321, 8.068, 11.323], [4.243, 1.642, 13.984], [0.452, 0.403, 5.724], [3.053, 5.774, 13.601], [10.4, 6.648, 6.28], [6.131, 1.59, 6.405], [0.348, 4.615, 10.013], [8.512, 5.827, 14.607], [1.228, 3.154, 5.329], [0.849, 4.168, 11.497], [7.602, 1.926, 6.964], [0.953, 1.858, 6.29], [0.494, 7.144, 10.33], [5.069, 4.354, 5.773], [8.698, 5.987, 9.617], [4.065, 9.856, 12.421], [7.415, 2.376, 11.561], [2.431, 1.623, 6.9], [10.278, 2.245, 7.344], [0.763, 1.262, 11.603], [7.485, 1.276, 10.339], [3.51, 1.493, 8.092], [5.62, 2.829, 5.453], [5.017, 1.381, 7.558], [7.862, 4.526, 13.921], [6.764, 3.918, 11.336], [8.871, 6.285, 5.794], [4.346, 8.46, 11.706], [1.487, 9.477, 10.603], [7.275, 6.494, 6.135], [7.632, 4.846, 12.326], [1.556, 5.254, 14.056], [2.263, 4.556, 7.39], [8.531, 4.134, 7.72], [5.949, 0.954, 9.838], [10.399, 9.663, 6.657], [6.222, 5.468, 5.38], [3.064, 0.186, 8.901], [0.604, 5.272, 12.671], [7.186, 9.444, 6.716], [7.873, 1.502, 19.876], [4.434, 10.369, 23.537], [2.025, 0.156, 17.114], [2.608, 7.668, 19.36], [9.67, 2.722, 21.536], [7.93, 7.929, 23.492], [7.936, 10.371, 23.54], [6.182, 3.97, 23.12], [7.476, 0.18, 18.247], [7.933, 1.311, 22.015], [5.169, 0.392, 16.251], [1.561, 3.86, 14.805], [4.432, 2.676, 23.487], [2.597, 3.867, 19.517], [4.436, 6.556, 22.014], [9.683, 0.192, 21.726], [9.356, 7.523, 18.042], [4.431, 5.119, 23.545], [0.694, 6.807, 19.889], [2.676, 2.716, 21.534], [0.937, 5.116, 23.549], [9.678, 7.97, 21.534], [6.185, 0.193, 21.722], [9.258, 5.1, 17.138], [8.013, 6.636, 19.99], [8.254, 3.957, 19.376], [9.567, 5.571, 19.028], [9.595, 10.535, 18.519], [10.18, 2.281, 17.402], [6.186, 9.221, 23.112], [6.179, 2.719, 21.532], [6.843, 9.753, 15.318], [7.932, 5.12, 23.549], [9.813, 8.716, 19.54], [4.509, 7.053, 19.879], [0.927, 2.674, 23.49], [9.68, 3.97, 23.124], [6.417, 3.083, 19.414], [6.185, 5.44, 21.73], [2.632, 2.457, 18.312], [7.933, 6.559, 22.02], [4.709, 4.169, 19.198], [7.777, 9.279, 19.759], [2.687, 9.218, 23.112], [0.937, 6.553, 22.017], [9.795, 2.357, 19.331], [4.406, 3.852, 16.395], [2.692, 7.965, 21.528], [7.926, 2.677, 23.492], [4.44, 7.926, 23.485], [9.685, 5.444, 21.737], [2.65, 0.549, 19.075], [4.433, 1.307, 22.012], [4.528, 6.936, 14.595], [0.497, 4.096, 19.424], [1.307, 9.28, 19.47], [3.652, 9.203, 18.439], [0.942, 7.924, 23.484], [2.722, 10.066, 14.635], [2.685, 5.438, 21.727], [9.684, 9.222, 23.117], [4.392, 1.22, 19.929], [3.576, 7.316, 16.354], [0.935, 10.365, 23.543], [6.417, 7.771, 19.354], [3.665, 9.514, 16.327], [6.568, 8.887, 17.533], [2.681, 0.19, 21.723], [0.932, 1.306, 22.017], [2.683, 3.969, 23.12], [6.507, 2.078, 17.727], [6.186, 7.968, 21.528], [10.516, 0.274, 16.567], [10.597, 9.014, 15.628], [10.26, 3.67, 15.827], [7.284, 0.586, 13.935], [8.091, 8.262, 14.977], [6.653, 3.64, 14.57], [2.113, 1.053, 12.447], [7.796, 6.661, 16.504], [5.238, 4.076, 11.771], [9.994, 0.409, 12.136], [6.353, 6.176, 18.083], [9.082, 3.451, 14.016], [5.331, 2.396, 15.518], [5.113, 8.786, 14.831], [0.928, 1.263, 9.97], [2.705, 5.699, 18.479], [0.96, 1.401, 19.981], [3.805, 5.372, 11.512], [5.827, 6.025, 15.609], [10.041, 7.697, 14.365], [8.96, 1.497, 13.447], [0.793, 6.308, 15.026], [4.544, 5.515, 17.464]]}, "run_times": ["melt and quench of 2 cells with the learned potential PET-MAD, 64 runs (167 atoms): 2,313 to 8,141 s each on 4 vCPUs (AMD EPYC, Intel Xeon).", "r²SCAN relaxation, 128 runs (167 atoms): 123 to 738 s each on 16 vCPUs (AMD EPYC, Intel Xeon).", "HSE06 single point, 4 runs (167 atoms): 659 to 696 s each on 16 vCPUs (AMD EPYC)."]}